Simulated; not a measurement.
{"formula": "NiF3", "space_group": "C2/m", "property": "one free layer's structure and bands, and the energy to peel it off the crystal", "method": {"name": "r²SCAN+U+rVV10 (U = 2.4 eV on Ni), with HSE06 for the gap that is marked so", "program": "dft", "known_error": "Layers with moments or a Hubbard U are all but untested against measurement, and in our tests of r²SCAN+rVV10 on others its exfoliation energies lay within the wide scatter of measurements for three crystals and 35% under the one measurement for a fourth, the gaps of 11 monolayers were on average a fifth narrower than tunnelling spectra give on a substrate (which itself narrows them), and the ionisation energies of three dichalcogenides were within 0.15 eV of the usual values on a substrate, so that with the narrow gaps their affinities came out 0.4 to 0.6 eV too large, while wide-gap BN's ionisation energy was 1.5 eV too small. Those tests were all without HSE06."}, "notes": ["The gap is called direct or indirect in the zone of the layer's magnetic cell.", "The layer's gap and levels depend on the Hubbard U, and on the program: in our tests on three such layers, two programs' gaps differed by 0.03 to 0.5 eV.", "The layer's values leave out spin–orbit coupling.", "The free layer keeps the order of spins that it has within the crystal, and no other was tried.", "The shortest contact between the crystal's layers is F–F.", "The layer was relaxed with about 14 Å of vacuum between its images, keeping its symmetry, and wasn't tested for distortions or unstable vibrations. Its cell is converged to about 0.3% by its stress, with any steps made between relaxations in fixed cells.", "The space group and the ground state are the bulk crystal's, as are the sizes of the errors in the later notes, though their warnings about the method hold for the layer too.", "The remaining notes are on the crystal's structure and ground state.", "In our tests on five chlorides and bromides, the gap in r²SCAN with a U was up to 1.5 eV too narrow. We have tested no fluoride, whose gap may be several eV too narrow.", "r²SCAN+U+rVV10 can choose the wrong magnetic order, or give one to a crystal that really has none."], "caution": "Some of these results are doubtful; see the notes after them.", "values": {"exfoliation_energy_meV_per_Å2": 15.0, "exfoliation_energy_meV_per_atom": 40, "layer_band_gap_eV": 1.35, "layer_gap_is_direct": true, "layer_valence_top_at": "Γ", "layer_conduction_bottom_at": "Γ", "layer_band_gap_hse06_eV": 3.21, "layer_ionisation_energy_eV": 9.78, "layer_electron_affinity_eV": 8.43, "layer_magnetic_order": "antiferromagnetic", "layer_thickness_between_outermost_nuclei_Å": 2.02, "layer_strain_when_freed_percent": {"least": -0.6, "greatest": 0.2}, "layer_spacing_in_the_crystal_Å": 4.36, "shortest_contact_between_layers_Å": 2.8}, "structure": {"free_layer": {"layer_group_in_its_standard_setting": "c2/m11", "cell": {"a": 5.068, "b": 8.33, "gamma": 90.0}, "columns": ["element", "x", "y", "height_Å", "moment_within_its_sphere_μB"], "atoms": [["Ni", 0.0, 0.1671, 0.0, 0.94], ["Ni", 0.0, 0.8329, 0.0, 0.94], ["Ni", 0.5, 0.3329, 0.0, -0.94], ["Ni", 0.5, 0.6671, 0.0, -0.94], ["F", 0.3689, 0.5, -1.011, 0.04], ["F", 0.8689, 0.0, -1.011, -0.04], ["F", 0.3426, 0.1826, -1.006, 0.11], ["F", 0.3426, 0.8174, -1.006, 0.11], ["F", 0.8426, 0.3174, -1.006, -0.11], ["F", 0.8426, 0.6826, -1.006, -0.11], ["F", 0.1574, 0.3174, 1.006, -0.11], ["F", 0.1574, 0.6826, 1.006, -0.11], ["F", 0.6574, 0.1826, 1.006, 0.11], ["F", 0.6574, 0.8174, 1.006, 0.11], ["F", 0.1311, 0.0, 1.011, -0.04], ["F", 0.6311, 0.5, 1.011, 0.04]], "relaxed_in": "r²SCAN+U+rVV10 (U = 2.4 eV on Ni)"}, "bulk_crystal": {"cell": {"a": 5.097, "b": 8.31, "c": 4.79, "beta": 114.58}, "sites": [["Ni", "4g", 0, 0.1675, 0], ["F", "4i", 0.2215, 0, 0.2314], ["F", "8j", 0.2472, 0.3189, 0.2284]], "relaxed_in": "r²SCAN+U+rVV10 (U = 2.4 eV on Ni)", "starting_structure": "a guess, made by putting other elements into a known structure and scaling its cell"}}, "ground_state": {"method": "r²SCAN+U+rVV10", "program": "dft", "energy_above_hull_meV_per_atom": 79, "magnetic_order": "antiferromagnetic"}, "notes_on_the_results": {"notes": ["Where the edges lie is less sure than the gap, since other valleys may come close.", "In HSE06, by the DFT code, at the same positions and without spin–orbit coupling, the layer's gap is 3.21 eV. The crystal's gap in HSE06 is 3.05 eV.", "The cell given is the layer's magnetic one, with 2 times the area of its chemical cell.", "Its electrons with a Hubbard U keep the orbitals that they fill in the crystal.", "The remaining notes are on the crystal's structure and ground state.", "The crystal lies 79 meV per atom above another structure of this formula, one from the Materials Project in space group R-3."]}, "run_times": {"this_property": ["r²SCAN+U+rVV10 single point, 10 runs (16 atoms, spin-polarised): from 8 s (105 k-points) to 16 s (15 k-points, cell with vacuum) on 16 vCPUs (AMD EPYC), summing to 1.9 min.", "r²SCAN+U+rVV10 relaxation in a fixed cell, 4 runs (16 atoms, 15 k-points, spin-polarised, cell with vacuum): from 22 s to 25 s (both of those: 5 steps) on 16 vCPUs (AMD EPYC), summing to 94 s.", "r²SCAN+U+rVV10 single point with band energies, 2 runs (16 atoms, 15 k-points, spin-polarised, cell with vacuum): 24 s (bands at 10 k-points) and 34 s (bands at 42 k-points) on 16 vCPUs (AMD EPYC).", "HSE06 single point with band energies (16 atoms, 18 k-points, bands at 3 k-points, spin-polarised): 46 s on 32 vCPUs (AMD EPYC).", "HSE06 single point with band energies (16 atoms, 48 k-points, bands at 3 k-points, spin-polarised): 39 s on 16 vCPUs (AMD EPYC).", "Together these used 1.8 vCPU-hours."]}}